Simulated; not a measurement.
{"formula": "La5PdAg4", "space_group": "P4/mmm", "property": "plasma frequency and Fermi velocity", "method": {"name": "r²SCAN", "program": "The DFT code and BoltzTraP2 26.3.1", "known_error": "In our tests on 28 metals, its plasma frequencies missed the measured ones by 13% in the median and were mostly too high, most of all in the magnets Fe and FeSn, at 1.7 and 2.6 times the measured."}, "notes": ["BoltzTraP2 interpolated the bands from 1296 irreducible k-points. The sums over the Fermi surface are at 300 K, without spin–orbit coupling. The plasma frequency is Drude's, unscreened. All electrons are taken to have one mean free path λ, which isn't calculated. Correlations that make electrons heavier are left out."], "values": {"plasma_frequency_eV": 4.49, "rms_fermi_velocity_1e5_m_per_s": 4.87, "resistivity_times_mean_free_path_1e-16_ohm_m2": 12.7, "lowest_plasma_frequency_eV": 4.17, "highest_plasma_frequency_eV": 4.65, "resistivity_times_mean_free_path_along_best_axis_1e-16_ohm_m2": 11.6, "resistivity_times_mean_free_path_along_worst_axis_1e-16_ohm_m2": 15.4}, "structure": {"cell": {"a": 3.776, "c": 19.033}, "sites": [["La", "1a", 0, 0, 0], ["La", "2g", 0, 0, 0.2033], ["La", "2g", 0, 0, 0.4085], ["Pd", "1d", 0.5, 0.5, 0.5], ["Ag", "2h", 0.5, 0.5, 0.1019], ["Ag", "2h", 0.5, 0.5, 0.3035]], "relaxed_in": "r²SCAN", "starting_structure": "a calculated one from the Alexandria database"}, "ground_state": {"method": "r²SCAN", "program": "dft", "energy_above_hull_meV_per_atom": 25, "magnetic_order": "none"}, "notes_on_the_results": {"notes": ["The plasma frequency is 4.65 eV in the ab plane and 4.17 along c, with a root mean square of 4.49. On their own k-mesh, these sums have 0.88 states per eV and atom at the Fermi level.", "The resistivity times λ is 11.6 × 10⁻¹⁶ Ω m² in the ab plane and 15.4 along c, with a harmonic mean of 12.7."]}, "run_times": {"this_property": ["r²SCAN single point with band energies (10 atoms, 162 k-points, bands at 44 k-points): 26 s on 4 vCPUs (AMD EPYC).", "r²SCAN single point with band energies, 9 runs (10 atoms, 162 k-points): from 17 s (bands at 98 k-points) to 37 s (bands at 648 k-points) on 16 vCPUs (AMD EPYC), summing to 4.8 min.", "BoltzTraP2, band interpolation and Boltzmann transport, 5 runs (10 atoms): from 5 s (10 bands, 44 irreducible k-points) to 14 s (10 bands, 1,296 irreducible k-points) on 4 vCPUs (Intel Xeon), summing to 35 s.", "Together these used 81 vCPU-minutes."]}}